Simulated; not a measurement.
{"formula": "Cu2MgGeTe4", "space_group": "I-42m", "property": "point defect", "of": {"defect": "Te vacancy"}, "method": {"name": "HSE06 supercell at one k-point, with the atoms held where r²SCAN+rVV10 left them after a search in PBEsol, and corrected for its size", "program": "VASP 6.6.1, with our DFT code for the band gap and the permittivities, and pydefect 0.10.1 for the correction", "known_error": "Seven anion vacancies' levels were 0.5 eV from measured ones on average."}, "notes": ["The remaining notes are on the crystal's structure and ground state.", "The ground state's two gaps alone don't show whether spin–orbit coupling has inverted the bands.", "r²SCAN+rVV10 puts Cu's and Ag's filled d levels too high, so such a compound's gap is typically 0.6 to 1.1 eV too narrow, and can close.", "With spin–orbit coupling a gap in r²SCAN+rVV10 is usually too narrow, unless the bands are inverted, so it needn't be nearer the real one than the gap without."], "caution": "Some of these results are doubtful; see the notes after them.", "structure": {"cell": {"a": 6.142, "c": 11.887}, "sites": [["Cu", "4d", 0, 0.5, 0.25], ["Mg", "2a", 0, 0, 0], ["Ge", "2b", 0, 0, 0.5], ["Te", "8i", 0.2379, 0.2379, 0.3636]], "relaxed_in": "r²SCAN+rVV10", "starting_structure": "a calculated one from the Alexandria database"}, "values": {"host_band_gap_eV": 0.88, "stable_charges": [0], "further_charges_may_be_stable": true, "transition_levels": []}, "ground_state": {"method": "r²SCAN+rVV10", "program": "our DFT code", "energy_above_hull_meV_per_atom": 31, "magnetic_order": "none"}, "notes_on_the_results": {"notes": ["Charges from +2 to 0 were calculated, in a supercell of 48 atoms whose images lie 11.4 Å apart. There, at one mean-value k-point, away from Γ, VASP relaxed six defect structures with PBEsol, and then, with r²SCAN+rVV10, the best at each charge that the defect held. A relaxation stops, often at its first step in the second functional, once it is predicted to gain under 4 meV more in the first or 8 meV in the second, and that gain is counted. One that runs out of steps may have up to 50 meV left. The size correction (after Kumagai and Oba) uses a static permittivity of 11.1 to 12.3 by axis, from our DFT code's perturbation theory with r²SCAN. That functional gives this crystal a direct gap of only 0.43 eV, so the permittivity is a rough one, from a coarse k-mesh that avoids the points of high symmetry.", "VASP then ran HSE06 on one of the defect's structures and on the perfect cell, with the atoms held. Those are the states that were stable in r²SCAN or might become so, and the hybrid hasn't tested any other charge. The valence-band top is the perfect cell's highest level, moved by r²SCAN's step from its k-point to the true top, and the gap of 0.9 eV is HSE06's by our DFT code. These values leave out spin–orbit coupling, which narrows the ground state's gap by 0.15 eV.", "The defect is neutral at every Fermi level, with no level found in the gap. No positive state was found to be stable in the gap. No negative state was found to be stable in the gap.", "Counting from the valence-band top, the study from r²SCAN+rVV10's energies, in the same gap, has no level in the gap.", "At a charge of 0, its 2 nearest Cu (at first 2.56 Å away) move about 0.6 Å outwards, its nearest Ge (at first 2.63 Å away) moves about 0.55 Å inwards, and its nearest Mg (at first 2.79 Å away) moves about 0.2 Å outwards.", "No run was made at a negative charge, since the search stops where PBEsol shows no level of the defect's own for more electrons, so such a state isn't ruled out."]}, "run_times": {"this_property": ["Our DFT code, r²SCAN single point, 2 runs (8 atoms): 12 s (75 k-points) and 17 s (200 k-points) on 4 vCPUs (Intel Xeon 6975P-C).", "Our DFT code, r²SCAN single point with band energies, 3 runs (8 atoms): from 18 s (75 k-points, bands at 4 k-points) to 72 s (5×5×5 k-mesh, bands at 70 k-points) on 4 vCPUs, summing to 1.9 min.", "Our DFT code, HSE06 single point with band energies (8 atoms, 75 k-points, bands at 2 k-points): 58 s on 16 vCPUs (AMD EPYC).", "Our DFT code, HSE06 single point (8 atoms, 75 k-points): 30 s on 16 vCPUs (AMD EPYC).", "Our DFT code, r²SCAN DFPT permittivity and Born charges with their ground state (8 atoms, 32 k-points): 7.1 min on 4 vCPUs (Intel Xeon 6975P-C).", "Our DFT code, r²SCAN DFPT Γ-point phonons with their ground state (8 atoms, 32 k-points): 16 min on 4 vCPUs (AMD EPYC 9R45).", "pydefect, finite-size charge corrections, 3 runs: 2 s each on 4 vCPUs (AMD EPYC), summing to 6 s.", "Its runs, timed or not, include those on the perfect crystal, and the semilocal search for the defect's structures."]}}